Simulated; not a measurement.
{"formula": "Sc5HfZr2", "space_group": "Pbam", "property": "Bader charges", "method": {"name": "r²SCAN, with Bader's analysis of the density", "program": "our DFT code", "known_error": "In our tests on over 100 crystals, our DFT code's and VASP's mean charges of an element differed by 0.01 e in the median, and by about 0.3 e at most, in perchlorates, where our DFT code's match a calculation with all the electrons."}, "notes": ["Sites are numbered by element in the order of the structure's list, and are given only where an element's atoms differ by 0.05 e or more.", "A Bader charge is not an oxidation state: in a salt it's usually smaller, and in an alloy it also counts how the atoms share the space.", "Our own script averages the atoms' charges, and gives any maximum of the density on a bond between two like atoms of a non-metal or metalloid to those atoms.", "Electrons between the atoms, as in an electride, count as an atom's unless the density has a maximum there.", "The values leave out spin–orbit coupling."], "values": {"mean_charges_e": {"Sc": 0.94, "Hf": -1.76, "Zr": -1.46}, "charges_of_unlike_sites_e": {"Sc1": 0.96, "Sc2": 0.88, "Sc3": 0.98}, "mean_basin_volumes_Å3": {"Sc": 16.2, "Hf": 37.0, "Zr": 36.5}}, "structure": {"cell": {"a": 6.476, "b": 12.963, "c": 4.548}, "sites": [["Sc", "2a", 0, 0, 0], ["Sc", "4g", 0.003, 0.2538, 0], ["Sc", "4h", 0.2476, 0.3779, 0.5], ["Hf", "2c", 0, 0.5, 0], ["Zr", "4h", 0.238, 0.619, 0.5]], "relaxed_in": "r²SCAN", "starting_structure": "a calculated one from the Alexandria database"}, "ground_state": {"method": "r²SCAN", "program": "our DFT code", "energy_above_hull_meV_per_atom": 85, "magnetic_order": "none"}, "run_times": {"this_property": ["Our DFT code, r²SCAN single point with Bader charges (16 atoms, 240 k-points): 22 s on 16 vCPUs (AMD EPYC)."]}}